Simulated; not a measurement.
{"formula": "CuAl0.75Fe0.25S2", "space_group": "I-42d", "property": "random alloy", "of": {"alloy": "CuAl1-xFexS2", "x": 0.25}, "method": {"name": "r²SCAN on a special quasirandom cell of 64 atoms, at 0 K and without the entropy of mixing; the gap is HSE06's without spin–orbit coupling, from that cell's highest filled level to its lowest empty one", "program": "The DFT code, and icet 4.0 for the arrangement", "known_error": "In our tests on 44 magnetic insulators of 3d metals, HSE06 missed the measured gap, mostly an edge of absorption, by 0.7 eV on average, and was usually too wide."}, "notes": ["Those differ slightly, which adds to the error of any difference between the runs, and can by itself fail a check.", "The gap is that of one small arrangement, whose outermost levels may lie on a few atoms, so it can differ in a larger cell.", "Without a U, r²SCAN's gap in a compound with moments on an open d shell can be several times too narrow, or missing.", "HSE06 can hold up the moments of an open d shell, and open a false gap in a compound that is really a metal, or make a real gap far too wide.", "r²SCAN can choose the wrong magnetic order for an end member, or give one to a crystal that really has none.", "The cell holds only 4 Fe atoms, so it is a rough stand-in for a random alloy.", "The distances are means over each shared site's 4 nearest atoms."], "values": {"band_gap_eV": 1.75, "mixing_energy_meV_per_atom": 5.9, "interaction_parameter_eV_per_shared_site": 0.125, "formation_energy_eV_per_atom": -0.857, "net_spin_moment_μB_per_atom": 0.0, "mean_sizes_of_spin_moments_in_atomic_spheres_μB": {"Fe": 3.44}, "density_g_per_cm3": 3.66, "volume_Å3_per_atom": 18.34, "volume_above_vegards_law_percent": 0.4, "mean_nearest_neighbour_distances_Å": {"Al–S": 2.26, "Fe–S": 2.28}}, "structure": {"cell": {"a": 5.289, "c": 10.491}, "sites": [["Cu", "4a", 0, 0, 0], [{"Al": 0.75, "Fe": 0.25}, "4b", 0, 0, 0.5], ["S", "8d", 0.2554, 0.25, 0.125]], "relaxed_in": "r²SCAN", "starting_structure": "one between the relaxed CuAlS2 and CuFeS2, both begun in the structure of CuAlS2, which is a measured one from the Crystallography Open Database"}, "ground_state": {"method": "r²SCAN", "program": "dft", "energy_above_hull_meV_per_atom": 6}, "notes_on_the_results": {"notes": ["The cell's spins were started in the antiferromagnetic order that was found for CuFeS2. No other start was tried, so a lower state may exist, and a real alloy's spins may be disordered. The mixing energy is taken from each end member's own lowest state, which for CuAlS2 has no moments.", "The search for the arrangement kept half of the Fe atoms on the sites of each direction of spin, as a random alloy has them on average.", "The structure is the supercell's average, in CuAlS2's symmetry, and the atoms lie up to 0.05 Å from its sites. A learned potential took the relaxation's first steps, and DFT finished it.", "The formation energy is relative to fcc Cu, fcc Al, ferromagnetic bcc Fe and orthorhombic S₈."]}, "run_times": {"this_property": ["r²SCAN single point, 2 runs (8 atoms): 9 s (75 k-points, spin-polarised) and 10 s (245 k-points) on 4 vCPUs (AMD EPYC).", "r²SCAN single point (64 atoms, 36 k-points, spin-polarised): 3.6 min on 16 vCPUs (Intel Xeon).", "r²SCAN relaxation (8 atoms, 75 k-points, 4 steps): 9 s on 4 vCPUs (AMD EPYC).", "r²SCAN relaxation (64 atoms, 16 k-points, spin-polarised, 4 steps): 4.1 min on 16 vCPUs (Intel Xeon).", "r²SCAN single point with band energies, 2 runs (8 atoms, 75 k-points): 6 s (bands at 11 k-points) and 11 s (bands at 61 k-points) on 4 vCPUs (AMD EPYC).", "r²SCAN single point with band energies, 2 runs (64 atoms, 36 k-points, spin-polarised): 8.3 min (bands at 14 k-points) and 13 min (bands at 79 k-points) on 16 vCPUs (Intel Xeon).", "The learned potential PET-OMat, first guess at the structure, which DFT may not use (8 atoms): 13 s on 4 vCPUs (AMD EPYC).", "r²SCAN single point (8 atoms, 75 k-points, spin-polarised): 40 s on 4 vCPUs (Intel Xeon).", "r²SCAN relaxation, 4 runs (spin-polarised): from 14 s (8 atoms, 147 k-points, 5 steps) to 26 s (16 atoms, 60 k-points, 5 steps) on 16 vCPUs (Intel Xeon), summing to 87 s.", "r²SCAN single point, 12 runs (8 atoms): from 10 s (245 k-points, light settings) to 44 s (600 k-points, spin-polarised) on 4 vCPUs (Intel Xeon), summing to 4.8 min.", "r²SCAN single point, 4 runs (16 atoms, 128 k-points, spin-polarised, light settings): 16 to 28 s each on 16 vCPUs (Intel Xeon), summing to 86 s.", "r²SCAN single point with band energies (8 atoms, 245 k-points, bands at 127 k-points, spin-polarised): 26 s on 16 vCPUs (Intel Xeon).", "r²SCAN single point with band energies (8 atoms, 245 k-points, bands at 8 k-points, spin-polarised): 40 s on 4 vCPUs (Intel Xeon).", "The learned potential PET-OMat, relaxations of the shaken end members, with the choice of their supercell (64 atoms): 25 s on 4 vCPUs (AMD EPYC).", "icet and the learned potential PET-OMat, search for a special quasirandom structure, and its relaxation to start DFT from, 2 runs (64 atoms): 24 to 27 s each on 4 vCPUs (AMD EPYC).", "HSE06 single point with band energies (64 atoms, 4 k-points, bands at 1 k-point, spin-polarised): 4.4 min on 32 vCPUs (Intel Xeon).", "Together these used 12 vCPU-hours.", "Its runs, timed or not, include those on its pure end members."]}}